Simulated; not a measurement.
{"formula": "UNi4Al", "space_group": "F-43m", "property": "orbital make-up of the electronic states", "method": {"name": "r²SCAN, with Löwdin's projections of the states", "program": "our DFT code", "known_error": "In our tests on 61 crystals, our DFT code and VASP agreed within 0.05 eV on a centre and 1 point on a share nine times in ten, but another choice of orbitals often changes a share by 10 to 60% of itself, and typically moves a centre by 0.1 eV, or by 0.3 for an early metal's d and 0.7 for a metal's p."}, "notes": ["Our DFT code projects the states on free atoms' orbitals, made orthogonal by Löwdin's method, and our own script averages over energy, so counts and shares are approximate.", "A shell's centre is the mean energy of the middle 80% of its filled states, over all its element's atoms, and its marks are the means around their 10% and 90% points. Its count includes its share of the bonds, so a formally empty shell has one too.", "Energies are from the Fermi level, and states are counted down to −12 eV, or −17 for U 6d and Al 3p. A shell may have gaps between its marks, so its centre is a mean and needn't be a level. Weight in a distant band can pull a mark far out, and the centre too.", "In reality the 5f states of U are much changed by spin–orbit coupling and by correlation, which are left out, so their figures are only a rough guide.", "Densities of states are of both spins, and are converged to about 5%, except beside narrow peaks and in dips. Those at the Fermi level are averaged over about 0.1 eV, so beside a steep edge they take in its tail.", "The rest of the states lies in shells that aren't named, such as most elements' outer s, or in no orbital, as between the atoms. Most metals' empty p shells aren't projected on, so their neighbours' counts and shares take in part of that weight.", "The d shell of U is wide enough to take in part of the neighbours' states, so its weight in the filled states and at the Fermi level can be too high.", "The remaining notes are on the crystal's structure and ground state.", "A partly filled 5f shell has several states in r²SCAN, and a calculation can end in one that is up to 0.1 eV per atom above the lowest, with another gap and another ranking of the magnetic orders. In our tests, r²SCAN's volumes for metals with moments on uranium ran from 4% too small to 7% too large.", "DFT can miss strong correlation in the 5f bands of uranium, so the real states at the Fermi level may be quite different.", "r²SCAN can give a metal moments that are too large, or that the real one lacks, and can choose the wrong order."], "caution": "The crystal's structure or ground state is in some doubt; see the notes after the results.", "structure": {"cell": {"a": 6.848}, "sites": [["U", "4a", 0, 0, 0], ["Ni", "16e", 0.6233, 0.6233, 0.6233], ["Al", "4c", 0.25, 0.25, 0.25]], "relaxed_in": "r²SCAN", "starting_structure": "a calculated one from the Materials Project"}, "values": {"filled_shells": {"U 6d": {"electrons_per_atom": 3.6, "centre_eV": -3.59, "lower_mark_eV": -6.2, "upper_mark_eV": -1.1}, "U 5f": {"electrons_per_atom": 2.9, "centre_eV": -1.2, "lower_mark_eV": -3.2, "upper_mark_eV": -0.2}, "Ni 3d": {"electrons_per_atom": 8.8, "centre_eV": -2.31, "lower_mark_eV": -3.9, "upper_mark_eV": -1.0}, "Al 3p": {"electrons_per_atom": 2.1, "centre_eV": -3.47, "lower_mark_eV": -6.0, "upper_mark_eV": -0.5}}, "states_at_the_fermi_level_per_eV_per_atom": 0.53, "mean_states_per_eV_per_atom_in_ranges_from_the_fermi_level": {"−1.5 to 0 eV": 1.39, "−0.3 to 0 eV": 0.9, "0 to 0.3 eV": 0.94, "0 to 1.5 eV": 1.34}, "shares_at_the_fermi_level_percent": {"Ni 3d": 48, "U 5f": 28, "Al 3p": 10, "U 6d": 7, "the rest": 7}, "states_at_the_fermi_level_per_eV_per_atom_of_its_element": {"U 6d": 0.23, "U 5f": 0.88, "Ni 3d": 0.38, "Al 3p": 0.33}}, "ground_state": {"method": "r²SCAN", "program": "our DFT code", "energy_above_hull_meV_per_atom": 57, "magnetic_order": "ferrimagnetic"}, "notes_on_the_results": {"notes": ["Within 1.5 eV of the Fermi level the density of states, per eV and atom and averaged over about 0.1 eV, is highest (2.93) at −1.40 eV. Within 1.5 eV of the Fermi level it is lowest (0.53) at the Fermi level.", "The remaining notes are on the crystal's structure and ground state.", "The ground state's moments on uranium are the spins alone, without the orbital moments that spin–orbit coupling brings. The real moments on uranium, and their order, may be quite different, and in many such metals they vanish.", "Spin–orbit coupling takes the ground state's density of states at the Fermi level from 0.53 to 0.74 per eV per atom. So large a change may come from a sharp peak, and is then unreliable."]}, "run_times": {"this_property": ["Our DFT code, r²SCAN single point with density of states (6 atoms, 9×9×9 k-mesh, 17×17×17 k-mesh for the density of states, spin-polarised): 84 s on 4 vCPUs (AMD EPYC)."]}}